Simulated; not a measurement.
{"material": "amorphous SiO₂/largely crystalline HfO₂ with an oxide layer of 50% Tm and 50% Zr", "family": "dipole layers between amorphous silica and largely crystalline hafnia", "design": {"dopant": "Tm", "codopant": "Zr", "share": 50}, "added_cations_1e14_per_cm2": {"Tm": 3.63, "Zr": 3.63}, "method": "Learned potentials made this structure. NEP89 quenched the two films, and PET-MAD relaxed them, and then, with every mass set to 25 u, melted the middle of the stack at 5000 K, held it at 3200 K for 4.5 ps, cooled it to 1400 K in 9 ps and then to 100 K, and relaxed it. r²SCAN in our DFT code at 500 eV (PAW, Γ point, dipole correction) then relaxed it for up to 12 steps, towards 0.12 eV/Å. Atoms tagged 0 stayed where the potentials put them, and those tagged 2 moved as one body. The undoped stacks' and crystalline oxides' values were calculated beforehand in our DFT code, with the same PAW files. A threshold shift is the vacuum step of a blank, which is the same stack with a layer of HfO₂, less this stack's. The learned potential is poor for open 4f shells, so it melted Lu in place of Tm, and only the DFT relaxation tells the two apart. There Tm is trivalent, with its 4f electrons held in the core, so their levels are left out of the gap.", "check_against_measurements": "This method missed its check: for six elements, differences between mean shifts were 0.32 V off, where 0.25 was allowed and predicting no change gives 0.44. That supports a large change's direction, and not its size. The other quantities are unchecked. No measured shift was compared for Tm. No measured shift was compared for Zr.", "limits": "There is no silicon channel, gate metal or fixed charge, and the layer was put at the interface by hand. The potentials have no explicit long-range electrostatics. PET-MAD's energies favour large dipoles more than r²SCAN's do, so it probably exaggerates differences between layers. The slab's free faces can set its gap. The melt's height is fixed by an assumed volume for each oxide, which the added thickness mostly repeats.", "note": "This is one small glass. Its step scatters from glass to glass by 0.6 to 1.2 V, depending on the layer, so only the mean of many is a prediction. A state's shares are as our DFT code divides it among the atoms, and another division would give other shares.", "caution": "Some of these results are doubtful; see the notes after them.", "zero_of_the_shifts": "The blank only adds HfO₂ to HfO₂, which should shift nothing, yet its vacuum step lies 0.26 ± 0.05 V from that of the stack with no layer, for an unknown cause. So the zero of these shifts is unsure by about that much, and those from the blank were mostly more negative than the measured ones. This layer's mean shift is negative from the blank and positive from the stack with no layer, so the calculation doesn't show which way it moves a threshold.", "threshold_shift_of_all_cells_V": {"mean": -0.135, "standard_error": 0.071, "cells": 128, "mean_from_the_stack_with_no_layer": 0.13}, "r2SCAN": {"vacuum_step_hafnia_less_silica_eV": 0.673, "slab_gap_eV": 3.032, "highest_filled_state_shares": {"Si": 0.0, "O": 0.94, "Hf": 0.04, "Tm": 0.0, "Zr": 0.01}, "lowest_empty_state_shares": {"Si": 0.39, "O": 0.59, "Hf": 0.0, "Tm": 0.02, "Zr": 0.0}, "threshold_shift_V": -2.201, "largest_force_left_eV_per_angstrom": 0.094, "dopants": {"Tm": {"effective_coordination_number": 4.41, "oxygen_bond_angstrom": 2.146, "share_of_its_oxygens_on_Si": 0.5, "share_of_its_oxygens_on_Hf": 0.44}, "Zr": {"effective_coordination_number": 5.57, "oxygen_bond_angstrom": 2.094, "share_of_its_oxygens_on_Si": 0.11, "share_of_its_oxygens_on_Hf": 0.79}}, "Si_O_Si_bridges": 42, "oxygens_on_one_Si": 11, "O_O_bonds": 0}, "structure_from_the_learned_potentials": {"cell_angstrom": [10.5, 10.5, 29.0], "elements": "Si O O O O O O O O O Si O Si O O Si Si Si O O O O Si O O O O O Si O O Si O O O Si Si O O O O O O O O Si O Si O O Si Si Si O Si Si Si Si O O Si O O Si O O O Si O O Si O O O Hf Hf Hf O O Hf Hf O O O O Hf O O O Hf O O Hf O O O Hf O O Hf Hf Hf O Hf O O O O Hf O Hf O O O Hf Hf O O O O Hf O Hf O Hf O O O O Hf O O O O O O O Hf O O O O Hf Hf Tm O O Tm O Zr O O O O Zr O Zr Zr Tm O O O O Tm O O", "tags": "1011111110001011000010010010010011111100010010001011111110001100110001112112111111112222111212121212212112212222211121222121221212221121112112221111111111111111111111", "positions_angstrom": [[6.518, 4.362, 11.551], [1.604, 3.578, 8.564], [8.985, 1.627, 9.627], [9.985, 3.958, 10.102], [7.369, 5.758, 12.099], [8.154, 9.684, 9.755], [1.536, 8.097, 18.065], [5.49, 4.834, 10.425], [4.581, 0.621, 10.719], [5.848, 6.997, 8.927], [1.526, 3.075, 7.031], [8.261, 9.441, 5.3], [8.944, 2.86, 10.709], [1.726, 1.472, 6.966], [9.861, 6.423, 11.84], [0.57, 7.532, 11.852], [8.939, 3.014, 5.946], [4.393, 4.19, 6.973], [9.164, 0.213, 7.423], [5.529, 4.785, 5.914], [5.98, 3.473, 12.763], [5.599, 0.946, 6.128], [9.341, 0.075, 5.805], [9.782, 0.041, 11.572], [7.541, 5.536, 7.484], [2.897, 3.779, 6.367], [3.946, 0.78, 16.75], [0.413, 10.182, 5.543], [8.28, 0.438, 8.743], [1.948, 6.893, 12.304], [4.138, 5.215, 8.206], [7.196, 8.347, 5.932], [1.919, 4.728, 10.847], [8.084, 8.283, 11.866], [1.285, 0.149, 9.99], [0.752, 0.732, 11.412], [1.528, 9.182, 9.409], [3.17, 3.322, 15.88], [1.435, 9.415, 7.783], [3.192, 10.084, 5.895], [8.231, 4.339, 5.242], [7.223, 0.226, 12.136], [5.116, 2.912, 7.669], [6.744, 0.899, 8.458], [8.335, 6.684, 9.702], [7.1, 5.345, 5.924], [7.702, 2.66, 6.97], [7.386, 6.855, 8.428], [3.097, 8.949, 9.859], [7.171, 6.848, 5.244], [1.067, 3.613, 10.117], [4.774, 5.914, 9.493], [0.678, 9.812, 13.919], [7.476, 3.49, 10.594], [4.115, 10.136, 9.645], [8.392, 6.8, 11.289], [8.315, 9.86, 11.386], [1.708, 10.411, 6.527], [7.702, 8.119, 7.461], [9.097, 1.572, 5.154], [4.594, 10.418, 15.56], [3.829, 5.072, 12.684], [4.488, 10.1, 8.124], [6.295, 1.896, 7.266], [0.668, 8.115, 10.279], [1.499, 0.25, 12.786], [5.653, 8.899, 5.95], [4.717, 10.113, 6.515], [10.487, 3.394, 6.457], [1.125, 2.277, 11.075], [2.889, 5.75, 11.635], [3.667, 6.563, 10.436], [4.723, 6.029, 23.846], [1.146, 5.993, 20.018], [5.186, 5.958, 18.625], [6.162, 9.532, 22.319], [1.45, 4.336, 15.885], [6.393, 6.059, 20.252], [7.825, 8.096, 15.406], [7.441, 0.843, 19.587], [2.656, 7.893, 19.749], [8.929, 9.614, 19.957], [6.48, 2.544, 20.286], [6.578, 1.771, 17.822], [2.281, 6.031, 23.794], [0.912, 2.531, 22.314], [9.974, 9.531, 23.846], [5.047, 0.782, 22.028], [3.679, 6.124, 19.981], [4.575, 2.583, 17.352], [10.495, 2.715, 16.301], [10.296, 7.781, 22.031], [2.354, 7.599, 16.199], [5.048, 7.78, 22.032], [5.921, 6.263, 15.071], [10.297, 4.282, 22.03], [2.577, 0.688, 19.76], [2.281, 2.532, 23.787], [3.674, 9.552, 19.612], [8.828, 4.28, 23.423], [6.165, 2.531, 22.324], [7.795, 4.202, 19.749], [9.974, 6.031, 23.845], [10.332, 5.95, 18.432], [6.482, 9.564, 20.132], [5.047, 4.28, 22.031], [2.323, 0.779, 21.832], [0.647, 6.18, 16.527], [0.913, 6.032, 22.32], [2.282, 9.535, 23.792], [3.575, 4.279, 23.42], [7.532, 2.534, 23.802], [7.575, 4.277, 21.839], [1.243, 4.152, 18.119], [2.582, 4.241, 19.665], [5.869, 7.952, 16.224], [7.575, 0.786, 21.839], [6.585, 4.502, 18.157], [7.574, 7.781, 21.838], [4.722, 9.53, 23.843], [3.575, 0.779, 23.417], [9.198, 2.576, 12.283], [6.162, 6.03, 22.321], [6.586, 7.495, 18.047], [3.576, 7.779, 23.421], [7.532, 9.534, 23.792], [9.131, 4.246, 18.034], [2.325, 4.283, 21.833], [1.222, 2.592, 20.172], [8.827, 7.78, 23.422], [9.976, 2.53, 23.843], [10.296, 0.78, 22.028], [7.983, 1.827, 15.247], [9.361, 7.765, 18.211], [4.723, 2.528, 23.846], [4.09, 7.241, 17.427], [0.12, 8.562, 12.997], [7.788, 7.853, 19.714], [7.532, 6.032, 23.794], [1.16, 9.444, 20.246], [4.646, 0.665, 14.146], [2.325, 7.781, 21.837], [0.912, 9.531, 22.318], [8.828, 0.78, 23.422], [4.437, 4.67, 14.622], [9.061, 0.367, 17.686], [3.945, 4.441, 18.135], [5.58, 1.358, 12.512], [8.489, 4.392, 15.03], [9.671, 2.658, 14.286], [0.684, 3.914, 14.122], [1.163, 0.7, 18.31], [4.055, 8.846, 15.488], [6.144, 9.994, 16.02], [7.566, 3.296, 16.596], [10.003, 0.302, 14.466], [10.497, 2.418, 18.338], [10.368, 9.509, 18.602], [8.284, 10.312, 15.78], [8.93, 2.332, 19.64], [2.81, 5.91, 15.266], [1.415, 9.075, 15.143], [8.858, 5.986, 19.908], [7.886, 6.279, 14.377], [5.747, 3.458, 15.885], [3.636, 2.295, 19.246]]}, "structure_after_r2SCAN": {"cell_angstrom": [10.5, 10.5, 29.0], "elements": "Si O O O O O O O O O Si O Si O O Si Si Si O O O O Si O O O O O Si O O Si O O O Si Si O O O O O O O O Si O Si O O Si Si Si O Si Si Si Si O O Si O O Si O O O Si O O Si O O O Hf Hf Hf O O Hf Hf O O O O Hf O O O Hf O O Hf O O O Hf O O Hf Hf Hf O Hf O O O O Hf O Hf O O O Hf Hf O O O O Hf O Hf O Hf O O O O Hf O O O O O O O Hf O O O O Hf Hf Tm O O Tm O Zr O O O O Zr O Zr Zr Tm O O O O Tm O O", "tags": "1011111110001011000010010010010011111100010010001011111110001100110001112112111111112222111212121212212112212222211121222121221212221121112112221111111111111111111111", "positions_angstrom": [[6.616, 4.404, 11.512], [1.604, 3.578, 8.564], [9.03, 1.629, 9.557], [9.932, 3.98, 10.022], [7.523, 5.748, 11.969], [8.157, 9.691, 9.754], [1.775, 8.151, 17.857], [5.606, 4.843, 10.358], [4.759, 0.543, 10.718], [5.848, 6.997, 8.927], [1.526, 3.075, 7.031], [8.261, 9.441, 5.3], [8.969, 2.829, 10.663], [1.726, 1.472, 6.966], [9.979, 6.463, 11.817], [0.669, 7.598, 11.848], [8.939, 3.014, 5.946], [4.393, 4.19, 6.973], [9.164, 0.213, 7.423], [5.529, 4.785, 5.914], [6.069, 3.643, 12.793], [5.599, 0.946, 6.128], [9.341, 0.075, 5.805], [9.928, 0.021, 11.423], [7.541, 5.536, 7.484], [2.897, 3.779, 6.367], [4.136, 0.902, 16.584], [0.413, 10.182, 5.543], [8.28, 0.438, 8.743], [2.05, 6.966, 12.3], [4.138, 5.215, 8.206], [7.196, 8.347, 5.932], [1.79, 4.886, 10.763], [8.213, 8.272, 11.829], [1.498, 0.216, 9.936], [0.869, 0.783, 11.33], [1.614, 9.211, 9.402], [3.436, 3.466, 15.666], [1.435, 9.415, 7.783], [3.192, 10.084, 5.895], [8.231, 4.339, 5.242], [7.41, 0.215, 12.199], [5.116, 2.912, 7.669], [6.744, 0.899, 8.458], [8.431, 6.716, 9.625], [7.1, 5.345, 5.924], [7.702, 2.66, 6.97], [7.386, 6.855, 8.428], [3.172, 8.902, 9.845], [7.171, 6.848, 5.244], [1.026, 3.683, 10.088], [4.796, 5.901, 9.49], [0.829, 9.916, 13.841], [7.437, 3.324, 10.625], [4.191, 10.094, 9.665], [8.526, 6.81, 11.209], [8.444, 9.86, 11.374], [1.708, 10.411, 6.527], [7.702, 8.119, 7.461], [9.097, 1.572, 5.154], [4.736, 10.546, 15.367], [3.801, 4.931, 12.536], [4.488, 10.1, 8.124], [6.295, 1.896, 7.266], [0.725, 8.178, 10.275], [1.648, 0.283, 12.664], [5.653, 8.899, 5.95], [4.717, 10.113, 6.515], [10.487, 3.394, 6.457], [1.179, 2.344, 11.008], [2.87, 5.748, 11.6], [3.7, 6.545, 10.426], [5.052, 6.228, 23.59], [1.472, 6.174, 19.78], [5.497, 6.128, 18.395], [6.491, 9.731, 22.063], [1.715, 4.501, 15.632], [6.729, 6.264, 19.995], [8.066, 8.309, 15.254], [7.776, 1.04, 19.348], [2.963, 8.048, 19.516], [9.271, 9.779, 19.755], [6.805, 2.754, 20.02], [6.861, 1.922, 17.573], [2.61, 6.23, 23.539], [1.24, 2.73, 22.058], [10.303, 9.73, 23.59], [5.376, 0.981, 21.772], [4.007, 6.302, 19.75], [4.815, 2.716, 17.132], [10.819, 2.852, 16.068], [10.625, 7.98, 21.775], [2.601, 7.714, 15.997], [5.377, 7.979, 21.777], [6.226, 6.446, 14.802], [10.626, 4.481, 21.774], [2.882, 0.836, 19.496], [2.61, 2.731, 23.531], [3.969, 9.707, 19.302], [9.156, 4.479, 23.167], [6.494, 2.73, 22.068], [8.132, 4.403, 19.516], [10.303, 6.23, 23.59], [10.651, 6.17, 18.189], [6.81, 9.766, 19.854], [5.376, 4.479, 21.776], [2.652, 0.978, 21.576], [0.857, 6.332, 16.219], [1.242, 6.231, 22.064], [2.61, 9.734, 23.537], [3.904, 4.478, 23.164], [7.861, 2.733, 23.546], [7.904, 4.476, 21.583], [1.561, 4.367, 17.857], [2.888, 4.43, 19.421], [6.093, 8.108, 15.982], [7.904, 0.985, 21.583], [6.928, 4.719, 17.92], [7.903, 7.98, 21.582], [5.051, 9.729, 23.587], [3.904, 0.978, 23.162], [9.323, 2.558, 12.196], [6.49, 6.229, 22.066], [6.847, 7.689, 17.794], [3.905, 7.978, 23.165], [7.861, 9.733, 23.537], [9.462, 4.422, 17.792], [2.654, 4.482, 21.578], [1.528, 2.795, 19.909], [9.156, 7.979, 23.166], [10.304, 2.729, 23.587], [10.625, 0.979, 21.772], [8.206, 2.018, 15.042], [9.624, 7.975, 17.942], [5.052, 2.727, 23.59], [4.364, 7.368, 17.171], [0.206, 8.626, 12.987], [8.082, 8.047, 19.453], [7.861, 6.231, 23.539], [1.486, 9.625, 19.984], [4.72, 0.825, 13.968], [2.654, 7.98, 21.581], [1.241, 9.73, 22.062], [9.157, 0.98, 23.166], [4.731, 4.79, 14.431], [9.309, 0.594, 17.539], [4.278, 4.596, 17.918], [5.802, 1.481, 12.423], [8.768, 4.556, 14.863], [9.932, 2.811, 14.165], [0.9, 4.107, 13.874], [1.446, 0.877, 18.067], [4.237, 8.974, 15.252], [6.306, 10.156, 15.75], [7.819, 3.484, 16.416], [10.184, 0.438, 14.343], [10.808, 2.622, 18.135], [10.661, 9.693, 18.381], [8.445, 10.522, 15.659], [9.254, 2.549, 19.432], [3.086, 6.048, 15.054], [1.614, 9.226, 15.042], [9.2, 6.193, 19.647], [8.258, 6.498, 14.238], [6.006, 3.636, 15.72], [3.926, 2.458, 19.016]]}, "notes_on_the_results": {"known_limit": "Where our DFT code holds a lanthanide's 4f shell in the core, it uses pslibrary's PAW files with an added f projector. That projector was set by agreement with VASP, so a repeat in VASP isn't wholly independent. "}, "run_times": ["melt and quench of 2 cells with the learned potential PET-MAD, 64 runs (166 atoms): 2,627 to 6,850 s each on 4 vCPUs (AMD EPYC, Intel Xeon).", "r²SCAN relaxation in our DFT code, 128 runs (166 atoms): 137 to 1,995 s each on 16 vCPUs (AMD EPYC, Intel Xeon).", "HSE06 single point in our DFT code, 4 runs (166 atoms): 693 to 1,357 s each on 16 vCPUs (AMD EPYC, Intel Xeon)."]}